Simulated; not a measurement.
{"formula": "In3VF6", "space_group": "Pnnm", "property": "surface energy and band edges", "of": {"face": "(0 1 1)", "terminations": ["F, with In at 0.43 Å beneath it as cut", "In, with F at 0.84 Å beneath it as cut"]}, "method": {"name": "r²SCAN+U (U = 1 eV on V) on a slab", "program": "dft"}, "notes": ["The slab's two sides differ, so its energy and stress are their means, and any pair of numbers is in the order of the terminations.", "With a U, the d or f electrons at a face may have several states, and no other was sought.", "The slab is bare and stoichiometric. A learned potential (PET-OMat) chose its cut.", "The remaining notes are on the crystal's structure and ground state.", "In our tests on five chlorides and bromides, the gap in r²SCAN with a U was up to 1.5 eV too narrow. We have tested no fluoride, whose gap may be several eV too narrow.", "r²SCAN+U can choose the wrong magnetic order, or give one to a crystal that really has none."], "caution": "Some of these results are doubtful; see the notes after them.", "structure": {"cell": {"a": 7.612, "b": 8.654, "c": 5.552}, "sites": [["In", "2a", 0, 0, 0], ["In", "4g", 0.4181, 0.2738, 0], ["V", "2c", 0, 0.5, 0], ["F", "4g", 0.1205, 0.2953, 0], ["F", "8h", 0.1572, 0.5733, 0.2461]], "relaxed_in": "r²SCAN+U (U = 1 eV on V)", "starting_structure": "a calculated one from the Alexandria database", "slab": {"atoms": 100, "thickness_A": 23.4, "surface_cell": {"a": 7.61, "b": 10.28, "gamma": 90.0}}}, "values": {"mean_surface_energy_J_per_m2": null, "ionisation_energy_eV": null, "electron_affinity_eV": null}, "ground_state": {"method": "r²SCAN+U", "program": "dft", "energy_above_hull_meV_per_atom": 34, "magnetic_order": "ferromagnetic", "kind_of_order_is_decided_in_this_method": false}, "notes_on_the_results": {"notes": ["As cut, the slab has an electric field inside, from a polar cut or from charge that passes between its sides, and it wasn't relaxed. Another termination of this face needn't have one. Such a field tilts a slab's levels, and makes its energy depend on its thickness. So its figures are unreliable, and none is given as a value.", "The cut breaks 12.8 In–F (2.31 to 3.03 Å) bonds per nm², besides 5.1 In–In (3.45 Å) contacts, for the two new faces together.", "The remaining notes are on the crystal's structure and ground state.", "The crystal's relaxation began in space group P2_1/c with 20 atoms in the primitive cell, and ended within 0.03 Å of the higher symmetry of space group Pnnm.", "The magnetic order is undecided, since the lowest states are too close to rank with confidence."], "on_the_method": {"known_error": "None applies, since it gives no value."}}, "run_times": {"this_property": ["The learned potential PET-OMat, first guess at the structure, which DFT may not use (20 atoms): 15 s on 4 vCPUs (AMD EPYC).", "The learned potential PET-OMat, screening and relaxations of candidate slabs, 2 runs (at most 96 atoms): 2.3 min (1 face) and 12 min (12 faces) on 16 vCPUs (AMD EPYC).", "r²SCAN+U single point, 5 runs (spin-polarised): from 14 s (20 atoms, 36 k-points) to 9.8 min (100 atoms, 6 k-points, cell with vacuum) on 16 vCPUs (Intel Xeon), summing to 17 min.", "r²SCAN+U single point (100 atoms, 48 k-points, spin-polarised, cell with vacuum): 25 min on 32 vCPUs (Intel Xeon).", "r²SCAN+U relaxation in a fixed cell, 3 runs (spin-polarised): from 52 s (20 atoms, 36 k-points, 8 steps) to 12 min (100 atoms, 6 k-points, cell with vacuum, 10 steps) on 16 vCPUs (Intel Xeon), summing to 19 min.", "r²SCAN+U single point with band energies (100 atoms, 6 k-points, bands at 17 k-points, spin-polarised, cell with vacuum): 8.3 min on 16 vCPUs (Intel Xeon).", "r²SCAN+U single point with band energies (20 atoms, 24 k-points, bands at 1 k-point, spin-polarised): 54 s on 4 vCPUs (Intel Xeon).", "HSE06 single point with band energies (20 atoms, 24 k-points, bands at 2 k-points, spin-polarised): 68 s on 16 vCPUs (Intel Xeon).", "Together these used 29 vCPU-hours.", "These runs were for 2 cuts of its faces together."]}}